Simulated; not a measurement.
{"formula": "Sc4Ru2Sn5", "space_group": "P2/m", "property": "orbital make-up of the electronic states", "method": {"name": "r²SCAN, with Löwdin's projections of the states", "program": "our DFT code", "known_error": "In our tests on 61 crystals, our DFT code and VASP agreed within 0.05 eV on a centre and 1 point on a share nine times in ten, but another choice of orbitals often changes a share by 10 to 60% of itself, and typically moves a centre by 0.1 eV, or by 0.3 for an early metal's d and 0.7 for a metal's p."}, "notes": ["Our DFT code projects the states on free atoms' orbitals, made orthogonal by Löwdin's method, and our own script averages over energy, so counts and shares are approximate.", "A shell's centre is the mean energy of the middle 80% of its filled states, over all its element's atoms, and its marks are the means around their 10% and 90% points. Its count includes its share of the bonds, so a formally empty shell has one too.", "Energies are from the Fermi level, and states are counted down to −12 eV, or −17 for Sc 3d, Sn 5s and Sn 5p. A shell may have gaps between its marks, so its centre is a mean and needn't be a level. Weight in a distant band can pull a mark far out, and the centre too.", "Densities of states are of both spins, and are converged to about 5%, except beside narrow peaks and in dips. Those at the Fermi level are averaged over about 0.1 eV, so beside a steep edge they take in its tail.", "The rest of the states lies in shells that aren't named, such as most elements' outer s, or in no orbital, as between the atoms. Most metals' empty p shells aren't projected on, so their neighbours' counts and shares take in part of that weight.", "The d shell of Sc is wide enough to take in part of the neighbours' states, so its weight in the filled states and at the Fermi level can be too high.", "These states are calculated without spin–orbit coupling, which would split Sn 5p."], "values": {"filled_shells": {"Sc 3d": {"electrons_per_atom": 1.9, "centre_eV": -1.97, "lower_mark_eV": -5.1, "upper_mark_eV": -0.3}, "Ru 4d": {"electrons_per_atom": 7.5, "centre_eV": -2.05, "lower_mark_eV": -3.4, "upper_mark_eV": -0.8}, "Sn 5s": {"electrons_per_atom": 1.5, "centre_eV": -7.45, "lower_mark_eV": -9.8, "upper_mark_eV": -2.7}, "Sn 5p": {"electrons_per_atom": 2.8, "centre_eV": -3.01, "lower_mark_eV": -6.9, "upper_mark_eV": -0.7}}, "states_at_the_fermi_level_per_eV_per_atom": 0.51, "mean_states_per_eV_per_atom_in_ranges_from_the_fermi_level": {"−1.5 to 0 eV": 0.77, "−0.3 to 0 eV": 0.54, "0 to 0.3 eV": 0.48, "0 to 1.5 eV": 0.46}, "shares_at_the_fermi_level_percent": {"Sc 3d": 37, "Sn 5p": 29, "Ru 4d": 19, "Sn 5s": 5, "the rest": 10}, "states_at_the_fermi_level_per_eV_per_atom_of_its_element": {"Sc 3d": 0.52, "Ru 4d": 0.53, "Sn 5s": 0.061, "Sn 5p": 0.32}}, "structure": {"cell": {"a": 7.601, "b": 3.297, "c": 9.369, "beta": 92.45}, "sites": [["Sc", "2m", 0.2978, 0, 0.5684], ["Sc", "2m", 0.2992, 0, 0.1505], ["Ru", "2n", 0.4138, 0.5, 0.3569], ["Sn", "1b", 0, 0.5, 0], ["Sn", "2n", 0.047, 0.5, 0.3385], ["Sn", "2n", 0.3615, 0.5, 0.8624]], "relaxed_in": "r²SCAN", "starting_structure": "a calculated one from the Alexandria database"}, "ground_state": {"method": "r²SCAN", "program": "our DFT code", "energy_above_hull_meV_per_atom": 85, "magnetic_order": "none"}, "notes_on_the_results": {"notes": ["Within 1.5 eV of the Fermi level the density of states, per eV and atom and averaged over about 0.1 eV, is highest (1.18) at −1.25 eV. Within 1.5 eV of the Fermi level it is lowest (0.30) at +0.70 eV."]}, "run_times": {"this_property": ["Our DFT code, r²SCAN single point with density of states (11 atoms, 220 k-points, 1,260-point k-mesh for the density of states): 47 s on 16 vCPUs (AMD EPYC)."]}}